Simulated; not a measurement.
{"formula": "CaBiS2F", "space_group": "P4/nmm", "property": "dielectric response", "method": {"name": "r²SCAN perturbation theory for the field, and r²SCAN+rVV10 finite displacements for the vibrations, at 0 K", "program": "dft", "known_error": "In our tests of r²SCAN on salts of Pb or Bi, without spin–orbit coupling, the static permittivity was typically 17% from the measured one and up to 68% (12 crystals), and the electronic permittivity was typically 26% too low where it was over 10 (6 crystals)."}, "notes": ["The indices and the reflectance, at normal incidence, hold well below the gap and above the vibrations, and the polarisability is by Clausius and Mossotti's relation. A single permittivity is a mean over directions, and the single index and the reflectance follow from the mean electronic permittivity. The principal indices are listed lowest first, and the birefringence is their spread.", "Tensors have x along a and y in the plane of a and b, and a Born tensor is that of the atom at its site's listed position, with a row for each direction of the field. An element's sites are numbered in the structure's order.", "The listed frequencies are harmonic, at Γ and transverse, with each degenerate set given once. Stability away from Γ wasn't calculated.", "The remaining notes are on the crystal's structure and ground state.", "The ground state's two gaps alone don't show whether spin–orbit coupling has inverted the bands.", "Without spin–orbit coupling, the gap in r²SCAN+rVV10 of a compound of Pb, Bi or Po can be far wider than the real one, as it is in PbTe and Bi₂Te₃.", "With spin–orbit coupling a gap in r²SCAN+rVV10 is usually too narrow, unless the bands are inverted, so it needn't be nearer the real one than the gap without."], "caution": "Some of these results are doubtful; see the notes after them.", "values": {"static_permittivity": 123, "electronic_permittivity": 11.1, "ionic_permittivity": 112, "refractive_index": 3.33, "principal_refractive_indices": [2.26, 3.757, 3.757], "birefringence": 1.497, "reflectance_below_the_gap": 0.29, "electronic_polarisability_Å3_per_formula_unit": 19.5, "static_permittivity_tensor": [[176, 0, 0], [0, 176, 0], [0, 0, 16.7]], "electronic_permittivity_tensor": [[14.1, 0, 0], [0, 14.1, 0], [0, 0, 5.11]], "born_charges_e": [{"site": "Ca", "mean": 2.9, "tensor": [[2.53, 0, 0], [0, 2.53, 0], [0, 0, 3.63]]}, {"site": "Bi", "mean": 5.45, "tensor": [[6.86, 0, 0], [0, 6.86, 0], [0, 0, 2.64]]}, {"site": "S1", "mean": -4.94, "tensor": [[-6.85, 0, 0], [0, -6.85, 0], [0, 0, -1.11]]}, {"site": "S2", "mean": -1.67, "tensor": [[-1.28, 0, 0], [0, -1.28, 0], [0, 0, -2.47]]}, {"site": "F", "mean": -1.73, "tensor": [[-1.26, 0, 0], [0, -1.26, 0], [0, 0, -2.68]]}], "infrared_active_frequencies_cm-1": [49, 72, 96, 149, 158, 245, 287, 397], "permittivity_that_each_adds": [13.0, 92.7, 2.03, 0.43, 1.15, 1.28, 1.36, 0.06], "other_optical_frequencies_cm-1": [31, 70, 82, 118, 132, 184, 240, 252, 321, 370], "highest_polar_longitudinal_frequency_cm-1": 426}, "structure": {"origin_choice": 2, "cell": {"a": 3.93, "c": 13.745}, "sites": [["Ca", "2c", 0.25, 0.25, 0.0945], ["Bi", "2c", 0.25, 0.25, 0.6371], ["S", "2c", 0.25, 0.25, 0.3905], ["S", "2c", 0.25, 0.25, 0.8187], ["F", "2a", 0.75, 0.25, 0]], "relaxed_in": "r²SCAN+rVV10", "starting_structure": "a calculated one from the Alexandria database"}, "ground_state": {"method": "r²SCAN+rVV10", "program": "dft", "energy_above_hull_meV_per_atom": 26, "magnetic_order": "none"}, "notes_on_the_results": {"notes": ["The least direct gap is only 0.91 eV in r²SCAN+rVV10, whose gaps are usually too narrow, and spin–orbit coupling is left out, so the electronic permittivity and the figures that follow from it may be far off.", "Of the 112 that the ions add to the mean permittivity, 92.7 comes from the vibration at 72 cm⁻¹ (kinetic energy 76% S and 21% Bi) and 13.0 from that at 49 cm⁻¹ (38% Ca, 30% S, 17% F and 15% Bi). The polar vibrations' mean frequency, weighted by what each adds and taken over inverse squares, is 69 cm⁻¹.", "The lowest optical vibration's kinetic energy is 92% Bi, and the highest one's 44% F and 43% S.", "Spin–orbit coupling more than halves the gap in r²SCAN+rVV10, so these values, which leave it out, may be far off.", "The structure's symmetry forbids piezoelectricity."]}, "run_times": {"this_property": ["r²SCAN+rVV10 finite-difference Γ-point phonons with their ground state, 2 runs (10 atoms): 63 s (128 k-points) and 97 s (486 k-points) on 16 vCPUs.", "r²SCAN DFPT permittivity and Born charges with their ground state (10 atoms, 128 k-points, 432-point k-mesh for the density and further k-points of its own for the field's response): 31 s on 16 vCPUs (AMD EPYC).", "Together these used 51 vCPU-minutes."]}}